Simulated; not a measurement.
{"formula": "YF3", "space_group": "P6_3/m", "property": "infrared spectrum", "method": {"name": "r²SCAN, from the harmonic vibrations at Γ and the Born charges", "program": "dft", "known_error": "In our tests of r²SCAN on 200 measured infrared and Raman lines of 41 crystals, half of the frequencies were within 1.6% and nine in ten within 7%, soft ones worst, but no intensity was compared with a measurement."}, "notes": ["Only a few kinds of bond are examined in naming a mode's motion, so it may also stretch others.", "The lines are at their harmonic, transverse frequencies. Stability away from Γ wasn't calculated. Intensities are areas, averaged over directions and for a mole of the formula as it's written. A relative one has the largest as 100, and is null where symmetry forbids the line. Brackets give the direction of the field that is absorbed. Only the main shares of the kinetic energy are given.", "The remaining notes are on the crystal's structure and ground state.", "The gap of a halide in r²SCAN is typically 25 to 35% too narrow, by our tests."], "structure": {"cell": {"a": 5.872, "c": 3.576}, "sites": [["Y", "2c", "1/3", "2/3", 0.25], ["F", "6h", 0.4053, 0.0855, 0.25]], "relaxed_in": "r²SCAN", "starting_structure": "a calculated one from the Open Quantum Materials Database"}, "values": {"infrared_active_lines": 3, "strongest_line_cm-1": 287, "its_intensity_km_per_mol": 664, "total_intensity_km_per_mol": 1163, "highest_polar_longitudinal_frequency_cm-1": 483, "lines": [{"frequency_cm-1": 156, "symmetry": "Bg", "relative_intensity": null, "raman_active": false, "kinetic_energy": "Y 96%"}, {"frequency_cm-1": 208, "symmetry": "Bu", "relative_intensity": null, "raman_active": false, "kinetic_energy": "F 100%"}, {"frequency_cm-1": 214, "symmetry": "E2g", "relative_intensity": null, "raman_active": true, "kinetic_energy": "Y 54%, F 46%"}, {"frequency_cm-1": 250, "symmetry": "E2u", "relative_intensity": null, "raman_active": false, "kinetic_energy": "F 100%"}, {"frequency_cm-1": 252, "symmetry": "Au (∥ c)", "relative_intensity": 66, "raman_active": false, "kinetic_energy": "F 61%, Y 39%", "motion": "stretches Y–F"}, {"frequency_cm-1": 279, "symmetry": "E2g", "relative_intensity": null, "raman_active": true, "kinetic_energy": "F 55%, Y 45%"}, {"frequency_cm-1": 287, "symmetry": "E1u (⊥ c)", "relative_intensity": 100, "raman_active": false, "kinetic_energy": "F 61%, Y 39%", "motion": "stretches Y–F"}, {"frequency_cm-1": 323, "symmetry": "Ag", "relative_intensity": null, "raman_active": true, "kinetic_energy": "F 100%"}, {"frequency_cm-1": 334, "symmetry": "E1g", "relative_intensity": null, "raman_active": true, "kinetic_energy": "F 100%"}, {"frequency_cm-1": 339, "symmetry": "E1u (⊥ c)", "relative_intensity": 9, "raman_active": false, "kinetic_energy": "F 100%"}, {"frequency_cm-1": 366, "symmetry": "Bg", "relative_intensity": null, "raman_active": false, "kinetic_energy": "F 96%", "motion": "stretches Y–F"}, {"frequency_cm-1": 377, "symmetry": "Ag", "relative_intensity": null, "raman_active": true, "kinetic_energy": "F 100%", "motion": "stretches Y–F"}, {"frequency_cm-1": 381, "symmetry": "E2g", "relative_intensity": null, "raman_active": true, "kinetic_energy": "F 99%"}, {"frequency_cm-1": 470, "symmetry": "Bu", "relative_intensity": null, "raman_active": false, "kinetic_energy": "F 100%", "motion": "stretches Y–F"}]}, "ground_state": {"method": "r²SCAN", "program": "dft", "energy_above_hull_meV_per_atom": 18, "magnetic_order": "none"}, "notes_on_the_results": {"notes": ["By symmetry, the optical modes are 2Ag + E1g + 3E2g, seen in Raman spectra alone; Au + 2E1u, seen in infrared spectra alone; and 2Bg + 2Bu + E2u, seen in neither.", "The Born charges, as means over directions and each element's atoms, are 3.62 for Y and −1.21 for F. A line's dipole needn't follow from the mean Born charges, since their principal values run from −1.58 to −0.72 for F.", "The remaining notes are on the crystal's structure and ground state.", "The crystal lies 18 meV per atom above another structure of this formula, a measured one (COD 4124705) in space group Pnma."]}, "run_times": {"this_property": ["r²SCAN DFPT Γ-point phonons, permittivity and Born charges with their ground state (8 atoms, 112 k-points, further k-points of its own for the field's response): 13 s on 16 vCPUs (AMD EPYC)."]}}